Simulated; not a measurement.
{"formula": "BaCuO2", "space_group": "Cmcm", "property": "band gap", "method": {"name": "HSE06, without phonons or spin–orbit coupling", "program": "dft", "known_error": "In our tests on nine magnetic oxides of copper, HSE06's gap was always wider than the measured one, by 1.4 eV on average."}, "notes": ["Whether the gap is direct is judged in the zone of the magnetic cell, which is twice as large as the crystal's primitive cell and folds its bands.", "Excitations within a partly filled d shell can absorb light far below this gap.", "The remaining notes are on the crystal's structure and ground state.", "r²SCAN can choose the wrong magnetic order, or give one to a crystal that really has none."], "structure": {"cell": {"a": 3.963, "b": 16.542, "c": 4.019}, "sites": [["Ba", "4c", 0, 0.1643, 0.25], ["Cu", "4c", 0, 0.4391, 0.25], ["O", "4c", 0, 0.3249, 0.25], ["O", "4c", 0, 0.5524, 0.25]], "relaxed_in": "r²SCAN", "starting_structure": "a calculated one from the Materials Project"}, "values": {"band_gap_eV": 3.05, "gap_type": "indirect", "least_direct_gap_eV": 3.24, "sizes_of_the_largest_moments_within_atomic_spheres_μB": {"Cu": 0.65}}, "ground_state": {"method": "r²SCAN", "program": "dft", "energy_above_hull_meV_per_atom": 0, "band_gap_eV": 0.99, "magnetic_order": "antiferromagnetic"}, "run_times": {"this_property": ["HSE06 single point with band energies (16 atoms, 36 k-points, bands at 4 k-points, spin-polarised): 6.7 min on 16 vCPUs (AMD EPYC)."]}}